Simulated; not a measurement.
{"formula": "CaIn2As2", "space_group": "R-3m", "property": "band gap under pressure", "method": {"name": "r²SCAN+rVV10, from cells of slightly less and more volume with the shape and atoms relaxed, at 0 K", "program": "dft", "known_error": "In our tests of r²SCAN on nine mostly stiff crystals without moments, the gap's dE/d ln V was on average 1.0 eV from the measured one and its dE/dP 7 meV per GPa, though a soft crystal's error per GPa can be many times that."}, "caution": "The crystal's structure or ground state is in some doubt; see the notes after the results.", "structure": {"cell": {"a": 4.161, "c": 26.511}, "sites": [["Ca", "3a", 0, 0, 0], ["In", "6c", 0, 0, 0.4476], ["As", "6c", 0, 0, 0.265]], "relaxed_in": "r²SCAN+rVV10", "starting_structure": "a calculated one from the Alexandria database"}, "values": {"gap_slope_with_pressure_meV_per_GPa": 99.7, "gap_slope_with_log_volume_eV": -5.49, "least_direct_gap_slope_with_log_volume_eV": -5.49, "hydrostatic_bulk_modulus_GPa": 55.1}, "ground_state": {"method": "r²SCAN+rVV10", "program": "dft", "energy_above_hull_meV_per_atom": 0, "band_gap_eV": 0.3, "magnetic_order": "none"}, "notes_on_the_results": {"notes": ["With 1% less and more volume (steps of 0.01 in ln V), and the shape and atoms relaxed, the pressure changes by +0.56 and −0.54 GPa, which is a bulk modulus of 55.1 GPa. Each 1% of volume changes a by 0.33% and c by 0.34%.", "The r²SCAN+rVV10 gap changes by +55 meV when squeezed and by −55 meV when stretched, so dE/d ln V is −5.49 eV and dE/dP is 99.7 meV per GPa.", "The gap stays direct, so the least direct gap has nearly the same slope.", "The remaining notes are on the crystal's structure and ground state.", "In r²SCAN+rVV10, a gap as narrow as this crystal's is often half the real one, or less."]}, "run_times": {"this_property": ["r²SCAN+rVV10 relaxation in a fixed cell, 5 runs (5 atoms, 392 k-points): from 5 s (1 step) to 9 s (3 steps) on 16 vCPUs (AMD EPYC), summing to 34 s.", "r²SCAN+rVV10 single point with band energies, 3 runs (5 atoms, 242 k-points, bands at 104 k-points): 13 to 14 s each on 4 vCPUs (AMD EPYC), summing to 41 s.", "Together these used 12 vCPU-minutes."]}}